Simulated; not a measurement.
{"formula": "K8Au6O", "space_group": "R-3", "property": "electric field gradients and quadrupole couplings", "method": {"name": "r²SCAN", "program": "dft", "known_error": "These runs use's own PAW data, which differ from the ground state's."}, "notes": ["The gradients are for atoms at rest. Vzz is the tensor's principal value of largest size. A coupling is the size of eQVzz/h, for the isotope's tabulated quadrupole moment Q (Stone, IAEA, INDC(NDS)-0833, 2021). A site's number counts its element's sites in the structure's order.", "Spin–orbit coupling is left out, which can move the gradients at and beside Au. In our tests it moved some heavy elements' by next to nothing, and Bi's in Bi₂Se₃ by over half.", "The remaining notes are on the crystal's structure and ground state.", "In an intermetallic compound, boride, carbide or silicide of a transition metal, the gap in r²SCAN can be too wide as well as too narrow."], "structure": {"cell": {"a": 9.825, "c": 17.966}, "sites": [["K", "6c", 0, 0, 0.3637], ["K", "18f", 0.0058, 0.2216, 0.083], ["Au", "18f", 0.0249, 0.4306, 0.9321], ["O", "3a", 0, 0, 0]], "relaxed_in": "r²SCAN", "starting_structure": "a calculated one from the Alexandria database"}, "values": {"sites": {"K1": {"Vzz_1e21_V_per_m2": 1.29, "asymmetry": 0.0, "isotope": "39K", "quadrupole_coupling_size_MHz": 1.88, "highest_NQR_line_MHz": 0.939}, "K2": {"Vzz_1e21_V_per_m2": -3.58, "asymmetry": 0.21, "isotope": "39K", "quadrupole_coupling_size_MHz": 5.22, "highest_NQR_line_MHz": 2.63}, "Au": {"Vzz_1e21_V_per_m2": -15.8, "asymmetry": 0.22, "Vzz_axis": "towards a neighbouring Au", "isotope": "197Au", "quadrupole_coupling_size_MHz": 209, "highest_NQR_line_MHz": 105}, "O": {"Vzz_1e21_V_per_m2": 0.23, "asymmetry": 0.0, "isotope": "17O", "quadrupole_coupling_size_MHz": 0.142, "highest_NQR_line_MHz": 0.043}}}, "ground_state": {"method": "r²SCAN", "program": "dft", "energy_above_hull_meV_per_atom": 48, "magnetic_order": "none"}, "notes_on_the_results": {"notes": ["By Löwdin's projections in the DFT code, Au's d orbitals hold 9.94 electrons, and dxy + dx²−y² − (dxz + dyz)/2 − dz² is +0.01, with z along the axis of Vzz. These counts move charge from anions to cations, so they compare only between sites with like neighbours, and to about 0.03 electron. A positive imbalance makes Vzz more positive, but uneven p orbitals, which aren't counted, often outweigh it.", "The gradient at Au is less sure than the known error says. Those of linear gold(I) were 11 to 38% too small, and those of square-planar gold(III) up to 1.9 mm/s off, most of all where the measured one is near zero."]}, "run_times": {"this_property": ["r²SCAN single point with electric field gradients (15 atoms, 80 k-points): 25 s on 4 vCPUs (Intel Xeon).", "r²SCAN single point (15 atoms, 80 k-points): 17 s on 4 vCPUs (AMD EPYC).", "Together these used 2.8 vCPU-minutes."]}}